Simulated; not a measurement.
{"film": "amorphous In–Ga oxide (In:Ga = 2:1)", "defect": "one added H", "method": "Plane-wave PAW DFT in VASP 6.6.1, with the potentials In_d, Ga_d_GW, Zn, O and H, at 450 eV, in a periodic amorphous cell of about 72 metal atoms, made self-consistent at the one k-point (¼, ¼, ¼). Each run begins with a rough one in PBEsol, which in a charged cell gives a BRMIX warning, as it starts from neutral atoms. Every run is a single point at a structure that r²SCAN relaxed in our DFT code, in a cell that a learned potential had quenched. A defect's structure is a minimum from a search about one site. It needn't be the lowest there, nor its charge the stable one. The cell has one defect for about 100 O, and a uniform background cancels any charge. Its O are matched to the perfect film's by the least movement, which also names any vacant site, and a distance from the defect is from the nearest of that site and its H. r²SCAN and LAK are meta-GGAs, and HSE06 is a screened hybrid. A shift is a core electron's binding energy, as XPS sees it, less its element's mean in the perfect cell. An initial-state shift has no hole, and is that of the depth of r²SCAN's 1s level, for the metals too. A shift with the hole comes from the cost in total energy of taking an electron from one atom's O 1s, In 3d, Ga 2p or Zn 2p shell and out of the cell, while the valence electrons relax, without spin, and the atoms and the other core electrons are held. That cost less the 1s level's depth is set against its mean over eight O, or two atoms of that metal, drawn at random from the perfect cell, and the difference is added to the initial-state shift. A defect's cell is aligned with the perfect one on the levels of the half of the atoms that lie furthest from the defect. The atoms described are any hydroxyl's O, the nearest metal to any H on metal and, where electrons are trapped, the nearby metal or pair of metals whose spheres gain most s electrons in r²SCAN. Beside an H, those must also match the metals that hold the electrons in our DFT code. If that leaves no O or no metal, the most changed one is added, which is that within 4 Å whose 1s level the defect moves most, up or down. In, Ga and Zn count as bonded to O within 2.65, 2.35 and 2.5 Å, and to H within 2.45, 2.2 and 2.25, and H to O within 1.3.", "film's_making": "The film is modelled by 8 cubic, periodic and stoichiometric cells of 180 atoms, with no surface and no hydrogen of their own. A learned potential cooled each from a melt, at 10 K/ps from 1,900 to 700 K, at no pressure. r²SCAN relaxed the cells to zero pressure, though a cube keeps a shear stress of about 1 GPa, and aged them: it put a vacancy (neutral, and +2) or a proton at each O, or a hydride beside each metal atom, relaxed, undid that and relaxed again, and kept any form that was over 0.04 eV lower with no O–O or metal–metal bond. A wider search can still find lower ones. A sputtered or ALD film isn't made so, and its structure may differ.", "known_errors": "An initial-state shift can have the wrong sign beside a defect: in our first 450 or so defects, r²SCAN's hole added 0.4 to 1.0 eV at a hydroxyl, and took 0.3 to 1.0 eV from a metal with trapped electrons, 0.2 ± 0.1 from a hydride's metal and 0.1 ± 0.2 from an O beside a vacancy. Beside a charged defect that was alone, with no free carriers, the shifts would be roughly 0.2 eV higher for each positive charge and lower for each negative one, which can be 100% of them, and that isn't added. The few drawn atoms leave the zero of the shifts with a hole unsure by about 0.04 eV, or 8% of a shift of 0.5 eV. In five defects' cells, a cutoff of 600 eV or four k-points moved r²SCAN's shifts by at most 0.01 eV, or 2% of their mean size. Between gases, such shifts were within about 5% of those of PySCF with all electrons, though each metal had only two or three gases. No larger cell was tried, and no second code has repeated a film.", "lab_check": "Against hydroxyls' measured O 1s shifts in eight crystalline hydroxides and oxyhydroxides, r²SCAN's were 14% (0.16 eV) off on average, mostly too small, which passes our bar of 25%. LAK's and HSE06's were 12% off. In amorphous InGaZnO₄, ZnGa₂O₄ and ZnAl₂O₄, seven separations of O 1s from a metal's line, less the same in that metal's own oxide, were 92% (0.23 eV) off in r²SCAN, which misses that bar, though the sources themselves scatter by 0.1 to 0.3 eV. The shifts of metal–metal bonds in GaSe and InSe had the right sign and were 33% too small, but are too few for a test. No shift at a vacancy or a hydride was checked.", "series": "XPS shifts: added H atoms in amorphous In–Ga oxide (In:Ga = 2:1)", "cell": {"name": "cell 8, site 146", "atoms_with_no_defect": "In48 Ga24 O108", "side_Å": 13.11, "film's_density_g/cm³": 6.44}, "charge": "+1", "hydrogen_is": "a hydroxyl", "atoms_within_4_Å_of_the_defect_or_described_below,_by_their_numbers_in_this_cell,_xyz_in_Å": "H 180: 0.00 0.00 0.00; O 146: 0.26 0.20 0.95; O 149: 0.48 -0.28 -1.46; In 30: 2.09 0.86 -0.39; O 173: -1.50 -1.77 0.06; In 9: -0.36 -1.67 1.89; In 5: 0.26 -2.39 -1.36; In 41: -2.75 0.03 -0.33; In 37: -0.39 1.84 2.07; O 126: -2.21 1.80 0.77; In 36: -0.20 1.28 -2.71; O 161: 1.34 -2.67 0.61; O 97: 1.19 2.40 -1.52; O 111: 3.08 -0.35 0.92; O 118: 1.88 2.38 1.13; O 159: -1.46 -0.09 3.07; O 164: -1.91 2.22 -1.80; O 84: -2.88 -0.80 -2.23; O 160: 1.11 -1.45 3.44; Ga 57: 3.07 -2.20 1.11; Ga 54: -1.70 3.55 -0.51; O 72: 1.01 1.17 3.67; In 47: 2.67 0.09 2.96; O 170: -0.61 3.80 1.03", "atoms": [{"line": "O 1s of atom 146", "is": "a hydroxyl's O", "neighbours_(and_how_many_O_each_metal_has)": "In at 2.09 Å (7 O), In at 2.19 Å (6 O), In at 2.36 Å (6 O); H at 1.006 Å", "from_the_defect_Å": 1.01, "in_the_perfect_film": "In at 2.07 Å (7 O), In at 2.20 Å (6 O), In at 2.22 Å (6 O), In at 2.44 Å (6 O)", "moved_from_there_Å": 0.45, "initial-state_shift_in_r²SCAN_eV": 0.3, "of_which_the_change_from_the_perfect_film_eV": 0.68, "shift_with_the_hole_eV": {"r²SCAN": 0.82, "LAK": 0.93, "HSE06": 0.82}}, {"line": "In 3d of atom 30", "is": "the most changed metal within 4 Å", "neighbours": "O at 2.04, 2.11, 2.16, 2.16, 2.25 and 2.36 Å; nearest metal In at 3.29 Å", "from_the_defect_Å": 2.29, "in_the_perfect_film": "O at 2.03, 2.12, 2.18, 2.19, 2.22 and 2.28 Å; nearest metal Ga at 3.18 Å", "moved_from_there_Å": 0.27, "initial-state_shift_in_r²SCAN_eV": -0.25, "of_which_the_change_from_the_perfect_film_eV": 0.26, "shift_with_the_hole_eV": {"r²SCAN": -0.16, "LAK": -0.19, "HSE06": -0.19}}], "other_atoms_within_4_Å": {"columns": "the atom (and its neighbours), its distance from the defect in Å, its initial-state shift in r²SCAN, and the change in that from the perfect film, in eV", "rows": ["O 149 (In3, was In3Ga) 1.57 -0.25 -0.21", "O 173 (In4) 2.32 -0.26 0.01", "In 9 (6 O) 2.55 -0.08 -0.04", "In 5 (6 O, was 5 O) 2.76 0.22 -0.07", "In 41 (5 O, was 6 O) 2.77 0.49 -0.13", "In 37 (7 O) 2.80 0.37 0.15", "O 126 (In3Ga) 2.95 0.48 0.09", "In 36 (6 O) 3.00 0.08 -0.21", "O 161 (In3Ga) 3.04 0.34 -0.07", "O 97 (In4) 3.08 -0.11 -0.01", "O 111 (In2Ga) 3.23 -0.46 -0.05", "O 118 (In3Ga) 3.24 -0.20 -0.06", "O 159 (In4) 3.40 0.13 0.00", "O 164 (In2Ga, was In3Ga) 3.43 0.18 -0.06", "O 84 (In3) 3.73 -0.47 -0.05", "O 160 (In4) 3.90 -0.36 -0.07", "Ga 57 (4 O) 3.93 -0.27 -0.07", "Ga 54 (5 O) 3.97 0.23 -0.02", "O 72 (In4) 3.98 -0.05 -0.02", "In 47 (6 O) 3.99 -0.08 0.01", "O 170 (In3Ga) 3.99 0.09 0.06"]}, "initial-state_shifts_in_r²SCAN_of_the_cell's_107_O_other_than_a_hydroxyl's": {"mean_change_from_the_perfect_film_of_the_13_within_4_Å_eV": -0.03, "greatest_eV": {"here": 0.81, "at_the_same_sites_in_the_perfect_film": 0.8}, "number_over_+0.8_eV": {"here": 1, "at_the_same_sites_in_the_perfect_film": 1}}, "rough_addition_to_the_shifts_beside_the_defect_if_it_were_alone,_with_no_background_or_free_carriers,_as_a_point_charge_in_the_film's_calculated_static_permittivity_eV": 0.17, "mean_seconds_for_one_hole_on_16_vCPUs,_with_the_last_two_starting_from_r²SCAN's_orbitals": {"the start in PBEsol": 250, "r²SCAN": 392, "LAK": 562, "HSE06": 2359}, "run_times": ["r²SCAN ground state, with core levels and field gradients, in VASP, 2 runs (180 to 181 atoms): 626 to 670 s each on 16 vCPUs (Intel Xeon).", "single points with a core hole in r²SCAN, then LAK, then HSE06, in VASP, 2 runs (181 atoms): 3,433 to 3,695 s each on 16 vCPUs (AMD EPYC, Intel Xeon).", "LAK ground state, with core levels and field gradients, in VASP (181 atoms): 1,210 s on 16 vCPUs (AMD EPYC).", "HSE06 ground state, with core levels and field gradients, in VASP (181 atoms): 2,243 s on 16 vCPUs (AMD EPYC)."]}